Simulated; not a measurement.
{"formula": "HoHg", "space_group": "Pm-3m", "property": "Bader charges", "method": {"name": "r²SCAN, with Bader's analysis of the density", "program": "our DFT code", "known_error": "In our tests on ten compounds of lanthanides with 4f in the core, our DFT code's charge on the lanthanide was 0.03 to 0.08 e higher than VASP's, and no other element's differed by more."}, "notes": ["A Bader charge is not an oxidation state: in a salt it's usually smaller, and in an alloy it also counts how the atoms share the space.", "Our own script averages the atoms' charges, and gives any maximum of the density on a bond between two like atoms of a non-metal or metalloid to those atoms.", "Electrons between the atoms, as in an electride, count as an atom's unless the density has a maximum there.", "The values leave out spin–orbit coupling.", "The remaining notes are on the crystal's structure and ground state.", "Ho is calculated as trivalent, with its 4f electrons held in the core, so their moment and levels are left out. Its PAW file is pslibrary's, regenerated with an added f projector that was set by agreement with VASP.", "The ground state's values with spin–orbit coupling are our DFT code's without it, plus the changes that VASP finds in r²SCAN, since our DFT code can't add it with our PAW files that hold 4f electrons in the core."], "structure": {"cell": {"a": 3.671}, "sites": [["Ho", "1a", 0, 0, 0], ["Hg", "1b", 0.5, 0.5, 0.5]], "relaxed_in": "r²SCAN", "starting_structure": "a measured one from the Crystallography Open Database"}, "values": {"mean_charges_e": {"Ho": 1.56, "Hg": -1.56}, "mean_basin_volumes_Å3": {"Ho": 17.8, "Hg": 31.7}}, "ground_state": {"method": "r²SCAN", "program": "our DFT code", "energy_above_hull_meV_per_atom": 0, "magnetic_order_without_4f_moments": "none"}, "run_times": {"this_property": ["Our DFT code, r²SCAN single point with Bader charges (2 atoms, 4,394 k-points): 5 s on 4 vCPUs (AMD EPYC)."]}}